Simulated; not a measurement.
{"formula": "GeF3", "space_group": "Fm-3m", "property": "Seebeck coefficient against doping and temperature", "of": {"carriers": "electrons"}, "method": {"name": "Boltzmann equation at a constant relaxation time, on HSE06's bands with spin–orbit coupling, as our own script fitted them to its levels and r²SCAN's", "program": "The DFT code and BoltzTraP2 26.3.1", "known_error": "In our only tests with gaps over 1 eV in r²SCAN, on three oxides and TiCoSb, whose gaps reach 2.2 eV, it fell short of all 14 measured coefficients, typically by a third."}, "notes": ["BoltzTraP2 interpolated the bands from 163 k-points that symmetry leaves distinct, and misses further points near the edges by about 1 meV.", "Each mass is that of one parabolic band with as many electrons and the same conductivity or Seebeck coefficient.", "While one sign of carrier conducts, the coefficient depends on how the relaxation time changes with energy, and not on its length. The second set of values has scattering in proportion to the density of states, which in doped crystals missed measurements by more, nearly always falling short, and sometimes had the wrong sign.", "The highest power factor is sought among the dopings of 10¹⁷ to 10²¹ per cm³ that give the coefficient the carriers' own sign, and leave the Fermi level within 0.5 eV of the gap.", "Doping only moves the Fermi level in the static crystal's bands, which is crude at 10²¹ per cm³. Phonon drag and polarons are left out, and whether the crystal can be so doped or so heated isn't calculated.", "The remaining notes are on the crystal's structure and ground state.", "The gap of a halide in r²SCAN is typically 25 to 35% too narrow, by our tests."], "caution": "The crystal's structure or ground state is in some doubt; see the notes after the results.", "values": {"net_doping_per_cm3": [1e+18, 1e+19, 1e+20, 1e+21], "seebeck_coefficient_microvolt_per_K": {"300 K": [-528, -331, -150, -40], "600 K": [-618, -420, -228, -77], "900 K": [-671, -473, -278, -109]}, "seebeck_coefficient_with_scattering_by_density_of_states_microvolt_per_K": {"300 K": [-478, -283, -112, -21], "600 K": [-568, -371, -183, -43], "900 K": [-619, -421, -228, -65]}, "conductivity_over_relaxation_time_1e18_per_ohm_m_s": {"300 K": [0.054, 0.53, 5.3, 48], "600 K": [0.052, 0.52, 5.1, 47], "900 K": [0.05, 0.5, 4.9, 45]}, "fermi_level_above_the_conduction_band_bottom_eV": {"300 K": [-0.09, -0.03, 0.05, 0.26], "600 K": [-0.24, -0.12, 0.01, 0.25], "900 K": [-0.41, -0.23, -0.04, 0.23]}, "conductivity_mass_in_electron_masses": {"300 K": [0.53, 0.53, 0.53, 0.59], "600 K": [0.54, 0.55, 0.55, 0.6], "900 K": [0.57, 0.57, 0.57, 0.62]}, "seebeck_mass_in_electron_masses": {"300 K": [1.3, 1.3, 1.3, 1.3], "600 K": [1.3, 1.3, 1.3, 1.3], "900 K": [1.3, 1.3, 1.3, 1.3]}, "highest_power_factor_over_relaxation_time_1e10_W_per_m_K2_s": {"300 K": 12, "600 K": 33, "900 K": 56}, "doping_at_that_power_factor_per_cm3": {"300 K": 1e+20, "600 K": 4e+20, "900 K": 6e+20}, "seebeck_coefficient_at_that_power_factor_microvolt_per_K": {"300 K": -129, "600 K": -136, "900 K": -143}, "gap_of_these_bands_eV": 5.15}, "structure": {"cell": {"a": 8.053}, "sites": [["Ge", "4a", 0, 0, 0], ["Ge", "4b", 0.5, 0.5, 0.5], ["F", "24e", 0.2241, 0, 0]], "relaxed_in": "r²SCAN", "starting_structure": "a calculated one, made by putting other elements into a structure from the Materials Project or the Crystallography Open Database and relaxing it with the learned potential PET-OMat"}, "ground_state": {"method": "r²SCAN", "program": "dft", "energy_above_hull_meV_per_atom": 34, "magnetic_order": "none"}, "notes_on_the_results": {"notes": ["The bands are r²SCAN's, corrected by a fit to HSE06's own levels at 39 k-points. Near the edges the fit misses a point that is left out of it by about 1 meV, on average.", "The bands have a gap of 5.15 eV, against a gap of 4.27 eV in r²SCAN with spin–orbit coupling.", "Within 0.3 eV of their bottom, the conduction bands have minima at L (4 valleys). Valleys with a barrier of under 15 meV between them count as one.", "The remaining notes are on the crystal's structure and ground state.", "Only estimates put some other structures of this formula higher, so one may still be lower. They rest partly on a stored DFT result in the DFT code's r²SCAN+rVV10, shifted by a fit to the scale of the DFT code's r²SCAN, and partly on a structure that a learned potential relaxed, and DFT didn't."]}, "run_times": {"this_property": ["r²SCAN+SOC single point with band energies, 4 runs (8 atoms, 4×4×4 k-mesh): from 7 s (bands at 4 k-points) to 14 s (bands at 20 k-points) on 4 vCPUs (AMD EPYC), summing to 38 s.", "r²SCAN+SOC single point with band energies, 2 runs (8 atoms, 4×4×4 k-mesh): 13 s (bands at 95 k-points) and 13 s (bands at 84 k-points) on 16 vCPUs (AMD EPYC).", "Gaussian-process model of a hybrid's correction to the bands, 3 runs: 1 to 2 s each on 4 vCPUs (Intel Xeon), summing to 5 s.", "HSE06+SOC single point with band energies, 2 runs (8 atoms, 4×4×4 k-mesh, light settings): 32 s (bands at 13 k-points) and 42 s (bands at 18 k-points) on 16 vCPUs (AMD EPYC).", "BoltzTraP2, band interpolation and Boltzmann transport (8 atoms, 2 bands, 163 irreducible k-points): 5 s on 4 vCPUs (Intel Xeon).", "BoltzTraP2, band interpolation and search for valleys (8 atoms, 2 bands, 163 irreducible k-points): 3 s on 4 vCPUs (Intel Xeon).", "Together these used 30 vCPU-minutes."]}}